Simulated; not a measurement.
{"formula": "Rb3VTeSe3", "space_group": "R3m", "property": "effective masses", "method": {"name": "r²SCAN+rVV10 without spin–orbit coupling or phonons, as the bare bands' conductivity masses, averaged over each edge's carriers at 300 K", "program": "The DFT code and BoltzTraP2 26.3.1", "known_error": "In our tests against HSE06 with spin–orbit coupling, r²SCAN's mean masses were 8% off for the electrons of 12 semiconductors and 13% off for the holes of nine, which were mostly too light."}, "notes": ["A carrier's mass is the harmonic mean over directions.", "The distance to the next band is the least at one k-point, among the states within 0.1 eV of the edge.", "Spin–orbit coupling on its heavy atoms can change the masses markedly.", "Coordinates of k are in the reciprocal axes of the conventional cell.", "The remaining notes are on the crystal's structure and ground state.", "The gap in r²SCAN+rVV10 is typically 20 to 30% too narrow, by our tests."], "values": {"electron_mass_mₑ": 1.6, "electron_masses_by_direction_mₑ": {"in the ab plane": 1.8, "along c": 1.4}, "electron_density_of_states_mass_mₑ": 2.5, "effective_density_of_conduction_states_at_300_K_per_cm3": 1e+20, "conduction_bottom_at": "zone-boundary point k = (0, 1, 0.5)", "distance_to_the_next_conduction_band_eV": 0.0, "hole_mass_mₑ": 2.1, "hole_masses_by_direction_mₑ": {"in the ab plane": 2.1, "along c": 2.2}, "hole_density_of_states_mass_mₑ": 2.2, "effective_density_of_valence_states_at_300_K_per_cm3": 8.1e+19, "valence_top_at": "zone-boundary point k = (0, 1, 0.5)", "distance_to_the_next_valence_band_eV": 0.03}, "structure": {"cell": {"a": 10.899, "c": 8.166}, "sites": [["Rb", "9b", 0.1453, 0.8547, 0], ["V", "3a", 0, 0, 0.6175], ["Te", "3a", 0, 0, 0.3028], ["Se", "9b", 0.2203, 0.7797, 0.3783]], "relaxed_in": "r²SCAN+rVV10", "starting_structure": "a calculated one from the Open Quantum Materials Database"}, "ground_state": {"method": "r²SCAN+rVV10", "program": "dft", "energy_above_hull_meV_per_atom": 52, "magnetic_order": "none"}, "notes_on_the_results": {"notes": ["Two bands meet at the conduction bottom, to within 5 meV."]}, "run_times": {"this_property": ["r²SCAN+rVV10 single point with band energies, 2 runs (8 atoms, 54 k-points): 25 s (bands at 32 k-points) and 33 s (bands at 57 k-points) on 4 vCPUs (Intel Xeon).", "r²SCAN+rVV10 single point with band energies, 3 runs (8 atoms, 54 k-points): from 15 s (bands at 145 k-points) to 29 s (bands at 320 k-points) on 16 vCPUs (Intel Xeon), summing to 65 s.", "BoltzTraP2, band interpolation and Boltzmann transport (8 atoms, 5 bands, 206 irreducible k-points): 3 s on 4 vCPUs (AMD EPYC).", "Together these used 21 vCPU-minutes."]}}